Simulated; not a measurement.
{"formula": "LuTaO4", "space_group": "P2/c", "property": "Seebeck coefficient against doping and temperature", "of": {"carriers": "holes"}, "method": {"name": "Boltzmann equation at a constant relaxation time, on r²SCAN's bands with spin–orbit coupling", "program": "The DFT code and BoltzTraP2 26.3.1", "known_error": "In our only tests with gaps over 1 eV in r²SCAN, on three oxides and TiCoSb, whose gaps reach 2.2 eV, it fell short of all 14 measured coefficients, typically by a third."}, "notes": ["r²SCAN puts lutetium's filled 4f level too high, which may make the holes too heavy. In our tests on 66 wide-gap oxides of Lu, their conductivity mass in r²SCAN was typically 1.5 times that on HSE06's bands, and in 20 it was over twice that.", "BoltzTraP2 interpolated the bands from 200 k-points that symmetry leaves distinct, and misses further points near the edges by about 2 meV.", "Each mass is that of one parabolic band with as many holes and the same conductivity or Seebeck coefficient.", "The values without an axis are for grains of all orientations side by side. In so low a symmetry the axes are the conductivity's principal ones, which are found anew at each doping and temperature.", "While one sign of carrier conducts, the coefficient depends on how the relaxation time changes with energy, and not on its length. The second set of values has scattering in proportion to the density of states, which in doped crystals missed measurements by more, nearly always falling short, and sometimes had the wrong sign.", "Doping only moves the Fermi level in the static crystal's bands, which is crude at 10²¹ per cm³. Phonon drag and polarons are left out, and whether the crystal can be so doped or so heated isn't calculated.", "The remaining notes are on the crystal's structure and ground state.", "In a wide-gap oxide of Ti, V, Nb, Ta, Mo or W, the gap in r²SCAN is typically 0 to 15% below the measured edge of absorption, by our tests.", "With spin–orbit coupling a gap in r²SCAN is usually too narrow, so it needn't be nearer the real one than the gap without."], "caution": "Some of these results are doubtful; see the notes after them.", "structure": {"cell": {"a": 5.054, "b": 5.428, "c": 5.232, "beta": 96.04}, "sites": [["Lu", "2e", 0, 0.2309, 0.25], ["Ta", "2f", 0.5, 0.6967, 0.25], ["O", "4g", 0.2476, 0.0833, 0.595], ["O", "4g", 0.267, 0.4326, -0.0008]], "relaxed_in": "r²SCAN", "starting_structure": "a calculated one from the Materials Project"}, "values": {"net_doping_per_cm3": [1e+18, 1e+19, 1e+20, 1e+21], "seebeck_coefficient_microvolt_per_K": {"300 K": [644, 447, 261, 127], "600 K": [792, 594, 398, 219], "900 K": [863, 665, 467, 275]}, "seebeck_coefficient_with_scattering_by_density_of_states_microvolt_per_K": {"300 K": [543, 346, 161, 27], "600 K": [674, 476, 280, 105], "900 K": [755, 557, 360, 172]}, "seebeck_coefficient_by_axis_microvolt_per_K": {"best conducting": {"300 K": [645, 449, 264, 138], "600 K": [800, 602, 407, 227], "900 K": [866, 668, 470, 278]}, "second": {"300 K": [638, 440, 251, 105], "600 K": [771, 573, 377, 198], "900 K": [846, 648, 451, 260]}, "third": {"300 K": [652, 455, 270, 138], "600 K": [807, 609, 413, 233], "900 K": [878, 680, 482, 290]}}, "conductivity_over_relaxation_time_1e18_per_ohm_m_s": {"300 K": [0.0088, 0.087, 0.83, 6.5], "600 K": [0.0054, 0.054, 0.53, 4.7], "900 K": [0.0037, 0.037, 0.37, 3.5]}, "conductivity_over_relaxation_time_by_axis_1e18_per_ohm_m_s": {"best conducting": {"300 K": [0.011, 0.11, 1.0, 8.5], "600 K": [0.0072, 0.072, 0.71, 6.4], "900 K": [0.0051, 0.051, 0.51, 4.8]}, "second": {"300 K": [0.01, 0.099, 0.95, 6.8], "600 K": [0.0054, 0.054, 0.53, 4.4], "900 K": [0.0034, 0.034, 0.34, 3.1]}, "third": {"300 K": [0.0053, 0.053, 0.51, 4.2], "600 K": [0.0036, 0.036, 0.35, 3.2], "900 K": [0.0027, 0.027, 0.27, 2.5]}}, "fermi_level_below_the_valence_band_top_eV": {"300 K": [-0.12, -0.06, 0.0, 0.09], "600 K": [-0.33, -0.22, -0.1, 0.03], "900 K": [-0.58, -0.4, -0.22, -0.04]}, "conductivity_mass_in_electron_masses": {"300 K": [3.2, 3.2, 3.4, 4.3], "600 K": [5.2, 5.2, 5.3, 6.0], "900 K": [7.5, 7.5, 7.6, 8.1]}, "seebeck_mass_in_electron_masses": {"300 K": [3.2, 3.2, 3.4, 4.8], "600 K": [5.1, 5.1, 5.1, 5.7], "900 K": [5.8, 5.8, 5.9, 6.0]}, "highest_power_factor_over_relaxation_time_1e10_W_per_m_K2_s": {"300 K": 10, "600 K": 22, "900 K": 27}, "doping_at_that_power_factor_per_cm3": {"300 K": 1e+21, "600 K": 1e+21, "900 K": 1e+21}, "seebeck_coefficient_at_that_power_factor_microvolt_per_K": {"300 K": 127, "600 K": 219, "900 K": 275}, "gap_of_these_bands_eV": 4.53}, "ground_state": {"method": "r²SCAN", "program": "dft", "energy_above_hull_meV_per_atom": 0, "magnetic_order": "none"}, "notes_on_the_results": {"notes": ["The bands have a gap of 4.53 eV, against a gap of 4.64 eV without spin–orbit coupling.", "Within 0.3 eV of their top, the valence bands have maxima at Γ (one valley), at Γ (one valley, 0.07 eV lower) and at Γ (one valley, 0.19 eV lower).", "The highest power factor is sought among the dopings of 10¹⁷ to 10²¹ per cm³ that give the coefficient the carriers' own sign, and leave the Fermi level within 0.5 eV of the gap. At 300, 600 and 900 K it is still rising at one of those limits."]}, "run_times": {"this_property": ["r²SCAN+SOC single point with band energies, 3 runs (12 atoms, 72 k-points): from 20 s (bands at 12 k-points) to 56 s (bands at 141 k-points) on 16 vCPUs (AMD EPYC), summing to 1.9 min.", "BoltzTraP2, band interpolation and Boltzmann transport (12 atoms, 19 bands, 200 irreducible k-points): 12 s on 4 vCPUs (AMD EPYC).", "BoltzTraP2, band interpolation and search for valleys (12 atoms, 19 bands, 200 irreducible k-points): 4 s on 4 vCPUs (AMD EPYC).", "Together these used 32 vCPU-minutes."]}}